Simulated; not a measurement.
{"formula": "Tb2Fe17C3", "space_group": "R-3m", "property": "Bader charges", "method": {"name": "r²SCAN, with Bader's analysis of the density", "program": "our DFT code", "known_error": "In our tests on ten compounds of lanthanides with 4f in the core, our DFT code's charge on the lanthanide was 0.03 to 0.08 e higher than VASP's, and no other element's differed by more."}, "notes": ["Sites are numbered by element in the order of the structure's list, and are given only where an element's atoms differ by 0.05 e or more.", "A Bader charge is not an oxidation state: in a salt it's usually smaller, and in an alloy it also counts how the atoms share the space.", "Our own script averages the atoms' charges, and gives any maximum of the density on a bond between two like atoms of a non-metal or metalloid to those atoms.", "Electrons between the atoms, as in an electride, count as an atom's unless the density has a maximum there.", "The remaining notes are on the crystal's structure and ground state.", "Tb is calculated as trivalent, with its 4f electrons held in the core, so their moment and levels are left out. Its PAW file is pslibrary's, regenerated with an added f projector that was set by agreement with VASP.", "r²SCAN puts the magnetic metals Cr, Fe and Co too low in energy beside many of their compounds, so one that has been made can seem unstable, most of all where that element is among its competing phases.", "r²SCAN can give a metal moments that are too large, or that the real one lacks, and can choose the wrong order."], "values": {"mean_charges_e": {"Tb": 1.66, "Fe": 0.05, "C": -1.41}, "charges_of_unlike_sites_e": {"Fe1": 0.08, "Fe2": -0.08, "Fe3": 0.09, "Fe4": 0.08}, "mean_basin_volumes_Å3": {"Tb": 15.6, "Fe": 12.5, "C": 10.5}}, "structure": {"cell": {"a": 8.714, "c": 12.533}, "sites": [["Tb", "6c", 0, 0, 0.3418], ["Fe", "6c", 0, 0, 0.0961], ["Fe", "9d", 0.5, 0, 0.5], ["Fe", "18f", 0.2835, 0, 0], ["Fe", "18h", 0.1626, 0.8374, 0.1795], ["C", "9e", 0.5, 0, 0]], "relaxed_in": "r²SCAN", "starting_structure": "a calculated one from the Materials Project"}, "ground_state": {"method": "r²SCAN", "program": "our DFT code", "energy_above_hull_meV_per_atom": 47, "magnetic_order_without_4f_moments": "ferromagnetic"}, "run_times": {"this_property": ["Our DFT code, r²SCAN single point with Bader charges (22 atoms, 400 k-points, spin-polarised): 78 s on 16 vCPUs (AMD EPYC)."]}}